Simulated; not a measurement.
{"formula": "Sn2As2Te5", "space_group": "P-3m1", "property": "band gap under pressure", "method": {"name": "r²SCAN+rVV10, from cells of slightly less and more volume with the shape and atoms relaxed, at 0 K", "program": "dft", "known_error": "In our tests of r²SCAN on nine mostly stiff crystals without moments, the gap's dE/d ln V was on average 1.0 eV from the measured one and its dE/dP 7 meV per GPa, though a soft crystal's error per GPa can be many times that."}, "notes": ["Its molecules, chains or layers are only weakly bound to one another, so the modulus, and any slope per GPa, is rough.", "The remaining notes are on the crystal's structure and ground state.", "With spin–orbit coupling a gap in r²SCAN+rVV10 is usually too narrow, so it needn't be nearer the real one than the gap without."], "caution": "Some of these results are doubtful; see the notes after them.", "structure": {"cell": {"a": 4.239, "c": 17.031}, "sites": [["Sn", "2d", "1/3", "2/3", 0.1148], ["As", "2c", 0, 0, 0.3325], ["Te", "1a", 0, 0, 0], ["Te", "2d", "1/3", "2/3", 0.419], ["Te", "2d", "1/3", "2/3", 0.7739]], "relaxed_in": "r²SCAN+rVV10", "starting_structure": "a calculated one, made by putting other elements into a structure from the Materials Project or the Crystallography Open Database and relaxing it with the learned potential PET-OMat"}, "values": {"gap_slope_with_pressure_meV_per_GPa": -95.7, "gap_slope_with_log_volume_eV": 3.57, "least_direct_gap_slope_with_log_volume_eV": null, "hydrostatic_bulk_modulus_GPa": 37.3}, "ground_state": {"method": "r²SCAN+rVV10", "program": "dft", "energy_above_hull_meV_per_atom": 34, "band_gap_eV": 0.14, "band_gap_with_spin_orbit_eV": 0.0, "magnetic_order": "none"}, "notes_on_the_results": {"notes": ["With 1% less and more volume (steps of 0.01 in ln V), and the shape and atoms relaxed, the pressure changes by +0.40 and −0.35 GPa, which is a bulk modulus of 37.3 GPa. Each 1% of volume changes a by 0.17% and c by 0.66%.", "The r²SCAN+rVV10 gap changes by −35 meV when squeezed and by +37 meV when stretched, so dE/d ln V is 3.57 eV and dE/dP is −95.7 meV per GPa.", "The least direct gap changes by −33 meV when squeezed and by +22 meV when stretched. Those make no single slope. The squeezed side alone gives a dE/d ln V of 3.26 eV and the stretched side 2.20, and neither counts as a result.", "Spin–orbit coupling closes the gap in r²SCAN+rVV10, so these values, which leave it out, may be far off.", "The remaining notes are on the crystal's structure and ground state.", "In r²SCAN+rVV10, a gap as narrow as this crystal's is often half the real one, or less."]}, "run_times": {"this_property": ["r²SCAN+rVV10 relaxation in a fixed cell, 7 runs (9 atoms, 225 k-points): from 7 s (1 step) to 14 s (5 steps) on 16 vCPUs (AMD EPYC), summing to 69 s.", "r²SCAN+rVV10 single point with band energies, 3 runs (9 atoms, 144 k-points, bands at 99 k-points): 9 to 11 s each on 16 vCPUs (AMD EPYC), summing to 30 s.", "Together these used 26 vCPU-minutes."]}}